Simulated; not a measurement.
{"formula": "Fe2AsSe3", "space_group": "Pm", "property": "magnetic ground state among collinear orders", "method": {"name": "r²SCAN", "program": "dft", "known_error": "On metals of V to Ni other than oxides and halides in our tests, it told rightly whether a magnet has a net moment or is an antiferromagnet in 82 of 96, made strong magnets' net moments 14% too large on average, and gave moments to 13 of 22 that have no magnetic order. Its competing phases and elements may have used any of our builds. Put on one zero, their energies agreed within 0.13 meV per atom in nine of ten, but about one magnetic run in fifty ended in another state."}, "notes": ["The moments are spins alone, and a site's is that within a sphere whose radius is about 0.4 of its atom's shortest bond.", "A label such as Fe2 counts that element's sites, in the structure's order.", "Plain r²SCAN's moments in the antiferromagnetic metals that we tested were about right where the measured ones are large, but 1 to 2 μB too high where those are about 2 μB or less. Plain r²SCAN also gives moments, small or large, to many metals that have no magnetic order.", "Without a U, r²SCAN can turn an insulating sulfide or selenide with moments into a metal, as r²SCAN did GaV₄S₈ in our tests, though most such metals had no gap in HSE06 either."], "caution": "Some of these results are doubtful; see the notes after them.", "values": {"magnetic_order": "antiferromagnetic", "kind_of_order_is_decided_in_this_method": true, "net_moment_μB_per_formula_unit": 0.0, "site_moments_μB": {"Fe2": [1.13, -1.13]}, "list_of_orders": [{"order": "the ground state's order (spins opposed in none of the Fe2–Fe2 pairs at 3.50 Å, none at 4.86 Å and all at 5.81 Å)", "energy_meV_per_magnetic_atom": -5.9}, {"order": "spins opposed in none of the Fe2–Fe2 pairs at 3.50 Å, all at 4.86 Å and all at 5.81 Å", "energy_meV_per_magnetic_atom": -2.2}, {"order": "parallel spins", "energy_meV_per_magnetic_atom": 0}, {"order": "spins opposed in none of the Fe2–Fe2 pairs at 3.50 Å, all at 4.86 Å and none at 5.81 Å", "energy_meV_per_magnetic_atom": 4.1}, {"order": "spins opposed in all of the Fe2–Fe2 pairs at 3.50 Å, none at 4.86 Å and all at 5.81 Å", "energy_meV_per_magnetic_atom": 42}]}, "structure": {"cell": {"a": 4.858, "b": 3.498, "c": 5.814, "beta": 90.81}, "sites": [["Fe", "1a", 0, 0, 0], ["Fe", "1b", 0.5007, 0.5, 0.4993], ["As", "1a", 0.7958, 0, 0.3611], ["Se", "1a", 0.1937, 0, 0.6286], ["Se", "1b", 0.2874, 0.5, 0.1302], ["Se", "1b", 0.7105, 0.5, 0.8691]], "relaxed_in": "r²SCAN", "starting_structure": "a calculated one from the Open Quantum Materials Database"}, "ground_state": {"method": "r²SCAN", "program": "dft", "energy_above_hull_meV_per_atom": 85}, "notes_on_the_results": {"notes": ["By their coarse meshes of k-points, the list's energies can be several meV off.", "Spins are parallel out to 4.86 Å, and opposed in all of the Fe2–Fe2 pairs at 5.81 Å and in none at 5.99 Å. The spins form alternating (001) layers, 5.8 Å apart.", "This is the lowest state found from 19 collinear starts. The list's distances and energies, per magnetic atom, are from rougher runs with fewer k-points, on the structure relaxed from parallel spins. With the full k-points, and relaxed only where that promised a gain, this state lies 6.3 meV per magnetic atom below parallel spins. Relaxing this order promised next to no gain, so its structure is the one to which the parallel start relaxed. The list leaves out further states, from +29 up. The atoms that count as magnetic here are half of the Fe."]}}